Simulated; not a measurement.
{"formula": "Tl3HgCd2F9", "space_group": "P-3m1", "property": "effective masses", "method": {"name": "r²SCAN without spin–orbit coupling or phonons, as the bare bands' conductivity masses, averaged over each edge's carriers at 300 K", "program": "The DFT code and BoltzTraP2 26.3.1", "known_error": "Without spin–orbit coupling, masses in compounds of Tl, Pb, Bi, Po or At can be far off, and in our tests on two lead chalcogenides were about four times the measured ones or more."}, "notes": ["A carrier's mass is the harmonic mean over directions.", "The distance to the next band is the least at one k-point, among the states within 0.1 eV of the edge.", "Spin–orbit coupling on its heavy atoms can change the masses markedly.", "The remaining notes are on the crystal's structure and ground state.", "Without spin–orbit coupling, the gap in r²SCAN of a halide of Tl or Pb is typically about 10% too narrow.", "With spin–orbit coupling a gap in r²SCAN is usually too narrow, so it needn't be nearer the real one than the gap without."], "caution": "Some of these results are doubtful; see the notes after them.", "structure": {"cell": {"a": 6.296, "c": 7.69}, "sites": [["Tl", "1a", 0, 0, 0], ["Tl", "2d", "1/3", "2/3", 0.3469], ["Hg", "1b", 0, 0, 0.5], ["Cd", "2d", "1/3", "2/3", 0.8404], ["F", "3e", 0.5, 0, 0], ["F", "6i", 0.1716, 0.8284, 0.6678]], "relaxed_in": "r²SCAN", "starting_structure": "a calculated one from the Alexandria database"}, "values": {"electron_mass_mₑ": 1.2, "electron_masses_by_direction_mₑ": {"in the ab plane": 1.4, "along c": 0.98}, "electron_density_of_states_mass_mₑ": 2.3, "effective_density_of_conduction_states_at_300_K_per_cm3": 8.8e+19, "conduction_bottom_at": "L", "distance_to_the_next_conduction_band_eV": 0.78, "hole_mass_mₑ": 1.1, "hole_masses_by_direction_mₑ": {"in the ab plane": 1.1, "along c": 1.1}, "hole_density_of_states_mass_mₑ": 7.0, "effective_density_of_valence_states_at_300_K_per_cm3": 4.6e+20, "valence_top_at": "A", "distance_to_the_next_valence_band_eV": 0.0}, "ground_state": {"method": "r²SCAN", "program": "dft", "energy_above_hull_meV_per_atom": 28, "magnetic_order": "none"}, "notes_on_the_results": {"notes": ["Two bands meet at the valence top, to within 5 meV.", "HSE06 puts the valence top at M, so the holes' masses may differ from these."]}, "run_times": {"this_property": ["r²SCAN single point with band energies, 3 runs (15 atoms, 36 k-points): from 11 s (bands at 1 k-point) to 16 s (bands at 31 k-points) on 4 vCPUs (Intel Xeon), summing to 41 s.", "r²SCAN single point with band energies, 4 runs (15 atoms, 36 k-points): from 8 s (bands at 207 k-points) to 42 s (bands at 320 k-points) on 16 vCPUs, summing to 87 s.", "BoltzTraP2, band interpolation and Boltzmann transport (15 atoms, 3 bands, 471 irreducible k-points): 18 s on 4 vCPUs (AMD EPYC).", "Together these used 27 vCPU-minutes."]}}